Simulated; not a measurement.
{"material": "amorphous SiO₂/largely crystalline HfO₂ with an oxide layer of 75% Eu and 25% U", "family": "dipole layers between amorphous silica and largely crystalline hafnia", "design": {"dopant": "Eu", "codopant": "U", "share": 25}, "added_cations_1e14_per_cm2": {"Eu": 5.44, "U": 1.81}, "method": "Learned potentials made this structure. NEP89 quenched the two films, and PET-MAD relaxed them, and then, with every mass set to 25 u, melted the middle of the stack at 5000 K, held it at 3200 K for 4.5 ps, cooled it to 1400 K in 9 ps and then to 100 K, and relaxed it. r²SCAN in VASP at 420 eV (PAW, Γ point, dipole correction) then relaxed it for up to 12 steps, towards 0.12 eV/Å. Atoms tagged 0 stayed where the potentials put them, and those tagged 2 moved as one body. A threshold shift is the vacuum step of a blank, which is the same stack with a layer of HfO₂, less this stack's. The learned potential is poor for open 4f shells, so it melted Y in place of Eu, and only the DFT relaxation tells the two apart. There Eu is trivalent, with its 4f electrons held in the core, so their levels are left out of the gap. Our DFT code has no PAW file of Eu, Gd or Yb with 4f in the core, so VASP calculated these cells. The undoped ones are our DFT code's.", "check_against_measurements": "This method missed its check: for six elements, differences between mean shifts were 0.32 V off, where 0.25 was allowed and predicting no change gives 0.44. That supports a large change's direction, and not its size. The other quantities are unchecked. No measured shift was compared for Eu. No measured shift was compared for U.", "limits": "There is no silicon channel, gate metal or fixed charge, and the layer was put at the interface by hand. The potentials have no explicit long-range electrostatics. PET-MAD's energies favour large dipoles more than r²SCAN's do, so it probably exaggerates differences between layers. The slab's free faces can set its gap. The melt's height is fixed by an assumed volume for each oxide, which the added thickness mostly repeats.", "note": "This is one small glass. Its step scatters from glass to glass by 0.6 to 1.2 V, depending on the layer, so only the mean of many is a prediction. A state's shares are of its weight inside VASP's PAW spheres, and another division would give other shares.", "zero_of_the_shifts": "The blank only adds HfO₂ to HfO₂, which should shift nothing, yet its vacuum step lies 0.26 ± 0.05 V from that of the stack with no layer, for an unknown cause. So the zero of these shifts is unsure by about that much, and those from the blank were mostly more negative than the measured ones.", "threshold_shift_of_all_cells_V": {"mean": -0.337, "standard_error": 0.071, "cells": 123, "mean_from_the_stack_with_no_layer": -0.099}, "r2SCAN": {"vacuum_step_hafnia_less_silica_eV": -1.386, "slab_gap_eV": 1.683, "highest_filled_state_shares": {"O": 0.89, "Si": 0.0, "Hf": 0.05, "Eu": 0.06, "U": 0.0}, "lowest_empty_state_shares": {"O": 0.02, "Si": 0.0, "Hf": 0.0, "Eu": 0.0, "U": 0.97}, "threshold_shift_V": 0.47, "largest_force_left_eV_per_angstrom": 0.444, "dopants": {"Eu": {"effective_coordination_number": 5.75, "oxygen_bond_angstrom": 2.336, "share_of_its_oxygens_on_Si": 0.42, "share_of_its_oxygens_on_Hf": 0.54}, "U": {"effective_coordination_number": 4.59, "oxygen_bond_angstrom": 2.029, "share_of_its_oxygens_on_Si": 0.18, "share_of_its_oxygens_on_Hf": 0.45}}, "Si_O_Si_bridges": 41, "oxygens_on_one_Si": 14, "O_O_bonds": 0}, "structure_from_the_learned_potentials": {"cell_angstrom": [10.5, 10.5, 30.0], "elements": "O O O O O O O O O O Si O O Si O Si O Si Si Si O O Si O Si Si O O O O O O O O O Si Si Si Si O O O O Si Si Si Si O O O O O O Si O Si Si Si O Si Si O O O Si O O O O O O O O O Hf O O Hf O O O O Hf Hf O Hf Hf O O O O O O O Hf Hf Hf O O O Hf O O O O Hf O O O O O Hf Hf O O O O Hf O O O Hf Hf O O Hf Hf O O O Hf O Hf O O Hf Hf O Hf O Hf O O O O O O O Eu Eu O Eu O O Eu U O O O U Eu O O O O O Eu", "tags": "11111101011001100110110011000111111010000000110010101101010001010100000021221212222211112112111112211221111222121222221121212211222221111121221111111111111111111111111", "positions_angstrom": [[5.686, 6.106, 13.491], [3.543, 7.971, 15.904], [9.621, 9.931, 10.991], [1.336, 0.605, 10.187], [10.355, 4.96, 10.989], [8.622, 6.444, 11.487], [4.453, 9.65, 6.934], [8.392, 1.201, 12.533], [8.537, 1.467, 6.486], [7.499, 9.243, 12.278], [4.41, 5.772, 17.489], [7.376, 3.233, 5.172], [0.946, 4.693, 7.174], [2.664, 3.333, 13.166], [5.758, 0.208, 10.821], [6.876, 3.673, 9.096], [5.668, 2.308, 6.698], [9.503, 9.294, 15.179], [1.232, 2.233, 10.528], [7.638, 4.477, 6.214], [7.648, 4.592, 10.144], [6.969, 2.115, 9.557], [7.037, 1.801, 5.958], [3.736, 7.984, 8.993], [9.47, 2.414, 12.58], [10.475, 10.314, 9.704], [4.227, 7.091, 6.586], [0.634, 2.072, 6.766], [2.06, 8.692, 7.068], [9.748, 9.645, 13.603], [3.128, 1.98, 13.867], [4.409, 6.046, 10.94], [9.708, 0.106, 16.176], [10.226, 2.339, 11.152], [3.167, 6.811, 13.26], [10.15, 5.696, 7.198], [9.594, 5.434, 12.384], [1.544, 3.213, 7.504], [5.978, 0.838, 9.345], [6.539, 0.26, 5.581], [0.088, 8.867, 8.9], [5.784, 6.479, 8.563], [7.687, 3.846, 7.712], [4.573, 2.698, 7.823], [5.964, 9.423, 11.803], [4.896, 7.143, 9.828], [0.469, 8.68, 7.318], [9.09, 5.178, 6.073], [5.67, 8.181, 10.8], [5.279, 3.87, 8.738], [5.201, 9.536, 13.266], [10.352, 9.984, 6.542], [2.182, 2.895, 11.646], [8.828, 10.133, 12.37], [9.738, 0.863, 8.673], [4.285, 5.883, 12.594], [5.798, 6.813, 6.956], [9.011, 5.49, 10.171], [4.536, 1.378, 8.779], [9.944, 0.983, 7.072], [3.575, 8.362, 7.404], [8.07, 4.389, 15.328], [6.461, 5.6, 6.127], [10.324, 2.271, 13.932], [6.073, 9.755, 6.797], [5.488, 2.278, 19.56], [9.519, 5.755, 8.691], [6.605, 8.215, 6.645], [3.15, 3.108, 7.163], [6.627, 10.364, 8.213], [1.504, 2.949, 9.091], [10.481, 7.232, 6.801], [4.646, 1.34, 23.01], [1.027, 1.035, 19.388], [1.144, 8.061, 24.4], [1.141, 9.314, 22.817], [7.907, 8.884, 15.393], [6.393, 5.476, 23.299], [7.098, 3.835, 20.438], [1.146, 6.589, 23.012], [6.392, 4.101, 24.77], [8.14, 9.316, 22.817], [9.894, 5.478, 23.3], [4.646, 2.809, 24.401], [7.343, 7.715, 20.559], [1.244, 2.47, 20.759], [10.182, 4.021, 14.964], [9.861, 5.679, 21.202], [8.143, 6.592, 23.01], [4.348, 7.002, 18.596], [2.974, 5.495, 16.766], [1.147, 4.063, 22.82], [5.971, 1.498, 16.57], [1.876, 9.333, 18.292], [1.421, 4.425, 17.642], [1.186, 9.62, 20.399], [4.578, 2.417, 17.7], [2.896, 1.661, 24.827], [2.893, 4.102, 24.778], [9.928, 10.396, 21.213], [7.974, 5.792, 20.376], [9.889, 1.663, 24.827], [2.896, 6.913, 24.828], [0.189, 3.023, 16.67], [0.087, 8.174, 15.662], [8.472, 9.268, 20.2], [3.98, 0.624, 18.538], [6.393, 9.353, 24.775], [8.144, 1.344, 23.001], [4.644, 6.591, 23.008], [1.205, 4.139, 19.686], [9.891, 0.227, 23.3], [4.448, 7.418, 20.664], [6.392, 6.91, 24.826], [9.894, 6.912, 24.826], [4.65, 9.316, 22.815], [4.641, 4.064, 22.819], [2.893, 0.227, 23.3], [3.164, 5.53, 21.072], [9.785, 2.598, 21.072], [1.143, 1.339, 23.017], [4.582, 0.663, 20.478], [4.645, 8.06, 24.399], [1.176, 6.355, 18.551], [2.894, 9.354, 24.768], [8.144, 2.811, 24.396], [4.849, 4.012, 20.564], [10.298, 8.127, 20.009], [8.144, 4.068, 22.814], [6.398, 1.66, 24.824], [8.143, 8.061, 24.401], [9.892, 4.104, 24.771], [6.396, 0.224, 23.299], [4.783, 9.202, 19.878], [3.998, 4.295, 12.911], [1.202, 6.211, 20.47], [7.961, 2.048, 20.738], [8.537, 5.833, 18.578], [1.144, 2.812, 24.404], [5.835, 5.806, 21.048], [2.895, 5.474, 23.304], [9.889, 9.354, 24.772], [6.505, 0.495, 21.25], [8.452, 8.872, 18.264], [2.601, 2.755, 17.571], [3.118, 0.222, 16.17], [10.242, 5.937, 13.73], [5.587, 5.987, 16.35], [1.754, 6.644, 14.907], [4.702, 0.926, 14.626], [3.357, 2.643, 20.849], [1.167, 1.042, 17.112], [0.319, 5.513, 16.272], [2.447, 7.914, 20.733], [9.863, 7.268, 17.69], [3.744, 9.211, 17.518], [4.708, 4.466, 18.488], [5.588, 9.323, 16.724], [8.12, 0.77, 19.227], [6.16, 4.177, 14.903], [7.628, 0.021, 17.137], [4.59, 3.514, 15.832], [8.876, 3.968, 12.821], [1.658, 4.241, 14.105], [2.75, 0.178, 21.244], [6.188, 2.536, 13.913], [5.744, 7.896, 14.931]]}, "structure_after_r2SCAN": {"cell_angstrom": [10.5, 10.5, 30.0], "elements": "O O O O O O O O O O Si O O Si O Si O Si Si Si O O Si O Si Si O O O O O O O O O Si Si Si Si O O O O Si Si Si Si O O O O O O Si O Si Si Si O Si Si O O O Si O O O O O O O O O Hf O O Hf O O O O Hf Hf O Hf Hf O O O O O O O Hf Hf Hf O O O Hf O O O O Hf O O O O O Hf Hf O O O O Hf O O O Hf Hf O O Hf Hf O O O Hf O Hf O O Hf Hf O Hf O Hf O O O O O O O Eu Eu O Eu O O Eu U O O O U Eu O O O O O Eu", "tags": "11111101011001100110110011000111111010000000110010101101010001010100000021221212222211112112111112211221111222121222221121212211222221111121221111111111111111111111111", "positions_angstrom": [[5.924, 5.779, 13.268], [3.725, 7.752, 15.794], [9.473, 9.9, 10.872], [1.291, 0.574, 10.211], [10.306, 4.919, 10.996], [8.599, 6.44, 11.483], [4.453, 9.65, 6.934], [8.366, 1.11, 12.529], [8.537, 1.467, 6.486], [7.464, 9.164, 12.298], [4.542, 5.582, 17.266], [7.376, 3.233, 5.172], [0.946, 4.693, 7.174], [2.65, 3.243, 13.09], [5.776, 0.158, 10.797], [6.876, 3.673, 9.096], [5.668, 2.308, 6.698], [9.649, 9.112, 14.97], [1.163, 2.208, 10.492], [7.638, 4.477, 6.214], [7.622, 4.619, 10.13], [6.967, 2.115, 9.572], [7.037, 1.801, 5.958], [3.736, 7.984, 8.993], [9.392, 2.37, 12.487], [10.443, 10.3, 9.686], [4.227, 7.091, 6.586], [0.634, 2.072, 6.766], [2.06, 8.692, 7.068], [9.84, 9.524, 13.408], [3.014, 1.852, 13.776], [4.449, 5.918, 10.832], [9.817, -0.062, 15.946], [10.126, 2.316, 11.047], [3.513, 6.722, 13.229], [10.15, 5.696, 7.198], [9.49, 5.353, 12.374], [1.544, 3.213, 7.504], [5.978, 0.838, 9.345], [6.539, 0.26, 5.581], [0.088, 8.867, 8.9], [5.784, 6.479, 8.563], [7.687, 3.846, 7.712], [4.573, 2.698, 7.823], [5.959, 9.346, 11.726], [4.879, 7.092, 9.79], [0.469, 8.68, 7.318], [9.09, 5.178, 6.073], [5.69, 8.095, 10.758], [5.279, 3.87, 8.738], [5.14, 9.407, 13.138], [10.352, 9.984, 6.542], [2.103, 2.878, 11.597], [8.802, 10.055, 12.301], [9.738, 0.863, 8.673], [4.451, 5.677, 12.464], [5.798, 6.813, 6.956], [8.995, 5.493, 10.159], [4.536, 1.378, 8.779], [9.944, 0.983, 7.072], [3.575, 8.362, 7.404], [8.158, 4.052, 15.339], [6.461, 5.6, 6.127], [10.345, 2.253, 13.772], [6.073, 9.755, 6.797], [5.647, 2.07, 19.303], [9.519, 5.755, 8.691], [6.605, 8.215, 6.645], [3.15, 3.108, 7.163], [6.627, 10.364, 8.213], [1.504, 2.949, 9.091], [10.481, 7.232, 6.801], [4.804, 1.087, 22.689], [1.182, 0.825, 19.165], [1.301, 7.808, 24.078], [1.299, 9.062, 22.495], [8.095, 8.61, 15.209], [6.55, 5.224, 22.978], [7.254, 3.642, 20.164], [1.304, 6.337, 22.691], [6.55, 3.849, 24.448], [8.298, 9.064, 22.496], [10.051, 5.225, 22.978], [4.803, 2.556, 24.08], [7.435, 7.528, 20.318], [1.409, 2.255, 20.52], [10.204, 3.906, 14.916], [10.003, 5.479, 20.901], [8.301, 6.34, 22.688], [4.519, 6.797, 18.373], [3.106, 5.305, 16.566], [1.304, 3.811, 22.498], [6.101, 1.467, 16.298], [2.006, 9.114, 18.056], [1.556, 4.255, 17.456], [1.328, 9.393, 20.13], [4.69, 2.26, 17.478], [3.053, 1.409, 24.506], [3.051, 3.85, 24.457], [10.079, 10.207, 20.938], [8.09, 5.614, 20.12], [10.046, 1.41, 24.506], [3.053, 6.66, 24.506], [0.282, 2.885, 16.552], [0.297, 8.066, 15.432], [8.557, 9.106, 20.003], [4.107, 0.464, 18.287], [6.55, 9.1, 24.454], [8.302, 1.092, 22.68], [4.801, 6.339, 22.687], [1.388, 3.941, 19.475], [10.049, -0.026, 22.979], [4.609, 7.223, 20.424], [6.55, 6.658, 24.505], [10.051, 6.66, 24.504], [4.807, 9.063, 22.493], [4.798, 3.812, 22.497], [3.051, -0.026, 22.978], [3.341, 5.316, 20.798], [9.96, 2.409, 20.798], [1.3, 1.087, 22.695], [4.732, 0.472, 20.213], [4.803, 7.808, 24.078], [1.342, 6.176, 18.346], [3.051, 9.101, 24.447], [8.301, 2.558, 24.074], [5.015, 3.797, 20.293], [10.399, 7.966, 19.752], [8.301, 3.816, 22.492], [6.556, 1.407, 24.503], [8.3, 7.809, 24.079], [10.05, 3.852, 24.45], [6.553, -0.028, 22.978], [4.893, 9.011, 19.578], [4.03, 4.131, 12.796], [1.368, 5.984, 20.238], [8.14, 1.881, 20.505], [8.587, 5.673, 18.32], [1.301, 2.56, 24.082], [5.986, 5.584, 20.764], [3.052, 5.222, 22.983], [10.046, 9.101, 24.451], [6.68, 0.224, 20.933], [8.472, 8.722, 18.092], [2.735, 2.595, 17.343], [3.228, -0.008, 15.967], [10.161, 5.788, 13.727], [5.731, 5.744, 16.12], [1.892, 6.501, 14.752], [4.716, 0.804, 14.402], [3.523, 2.416, 20.562], [1.281, 0.848, 16.89], [0.422, 5.366, 16.155], [2.609, 7.695, 20.466], [9.973, 7.141, 17.488], [3.898, 9.034, 17.331], [4.85, 4.26, 18.237], [5.719, 9.233, 16.451], [8.324, 0.661, 18.986], [6.27, 3.977, 14.735], [7.758, -0.065, 16.917], [4.642, 3.327, 15.576], [8.717, 3.89, 12.731], [1.703, 4.199, 14.024], [2.911, -0.054, 20.949], [6.228, 2.437, 13.629], [5.876, 7.728, 14.664]]}, "run_times": ["melt and quench of 2 cells with the learned potential PET-MAD, 64 runs (167 atoms): 3,577 to 6,317 s each on 4 vCPUs (AMD EPYC, Intel Xeon).", "r²SCAN relaxation in VASP, 128 runs (167 atoms): 1,064 to 16,756 s each on 16 vCPUs (AMD EPYC, Intel Xeon).", "HSE06 single point in VASP, 4 runs (167 atoms): 1,799 to 2,546 s each on 16 vCPUs (AMD EPYC)."]}